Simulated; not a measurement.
{"material": "amorphous SiO₂/largely crystalline HfO₂ with an oxide layer of 50% B and 50% Mg", "family": "dipole layers between amorphous silica and largely crystalline hafnia", "design": {"dopant": "Mg", "codopant": "B", "share": 50}, "added_cations_1e14_per_cm2": {"B": 3.63, "Mg": 3.63}, "method": "Learned potentials made this structure. NEP89 quenched the two films, and PET-MAD relaxed them, and then, with every mass set to 25 u, melted the middle of the stack at 5000 K, held it at 3200 K for 4.5 ps, cooled it to 1400 K in 9 ps and then to 100 K, and relaxed it. r²SCAN at 500 eV (PAW, Γ point, dipole correction) then relaxed it for up to 12 steps, towards 0.12 eV/Å. Atoms tagged 0 stayed where the potentials put them, and those tagged 2 moved as one body. The undoped stacks' and crystalline oxides' values were calculated beforehand in the DFT code, with the same PAW files. A threshold shift is the vacuum step of a blank, which is the same stack with a layer of HfO₂, less this stack's.", "check_against_measurements": "This method missed its check: for six elements, differences between mean shifts were 0.32 V off, where 0.25 was allowed and predicting no change gives 0.44. That supports a large change's direction, and not its size. The other quantities are unchecked.", "limits": "There is no silicon channel, gate metal or fixed charge, and the layer was put at the interface by hand. The potentials have no explicit long-range electrostatics. PET-MAD's energies favour large dipoles more than r²SCAN's do, so it probably exaggerates differences between layers. The slab's free faces can set its gap. The melt's height is fixed by an assumed volume for each oxide, which the added thickness mostly repeats.", "note": "This is one small glass. Its step scatters from glass to glass by 0.6 to 1.2 V, depending on the layer, so only the mean of many is a prediction. A state's shares are as the DFT code divides it among the atoms, and another division would give other shares.", "zero_of_the_shifts": "The blank only adds HfO₂ to HfO₂, which should shift nothing, yet its vacuum step lies 0.26 ± 0.05 V from that of the stack with no layer, for an unknown cause. So the zero of these shifts is unsure by about that much, and those from the blank were mostly more negative than the measured ones. This layer's mean shift is negative from the blank and positive from the stack with no layer, so the calculation doesn't show which way it moves a threshold.", "threshold_shift_of_all_cells_V": {"mean": -0.23, "standard_error": 0.079, "cells": 127, "mean_from_the_stack_with_no_layer": 0.039}, "r2SCAN": {"vacuum_step_hafnia_less_silica_eV": -2.983, "slab_gap_eV": 2.415, "highest_filled_state_shares": {"O": 0.94, "Si": 0.04, "Hf": 0.0, "Mg": 0.01, "B": 0.0}, "lowest_empty_state_shares": {"O": 0.4, "Si": 0.0, "Hf": 0.6, "Mg": 0.0, "B": 0.0}, "threshold_shift_V": 1.717, "largest_force_left_eV_per_angstrom": 0.147, "dopants": {"B": {"effective_coordination_number": 3.21, "oxygen_bond_angstrom": 1.399, "share_of_its_oxygens_on_Si": 0.27, "share_of_its_oxygens_on_Hf": 0.64}, "Mg": {"effective_coordination_number": 3.85, "oxygen_bond_angstrom": 1.976, "share_of_its_oxygens_on_Si": 0.69, "share_of_its_oxygens_on_Hf": 0.38}}, "Si_O_Si_bridges": 41, "oxygens_on_one_Si": 14, "O_O_bonds": 0}, "structure_from_the_learned_potentials": {"cell_angstrom": [10.5, 10.5, 28.0], "elements": "O O Si O O O O O O Si Si O Si Si Si O O O Si O O O Si O O O Si Si O O Si O O O Si O Si O O Si O O O O O Si O Si O Si Si O O Si Si Si O O O O O Si O O O O Si Si O O O O Hf O O Hf Hf O O Hf O O O Hf O O O O O O O O O Hf O O O Hf Hf O O Hf O Hf O O Hf O Hf O Hf O O O Hf O Hf Hf O O O O O Hf Hf O Hf Hf Hf Hf O O O O O O Hf O O O O Hf O O O O O O Mg O Mg O O Mg B B B O Mg B O O", "tags": "011110111000001011111011111000010110111000100010011000110110111011010101211221211111222112112222112221111222212121111222221121121111112211222222111111111111111111", "positions_angstrom": [[4.499, 5.243, 7.879], [2.014, 2.666, 9.45], [7.983, 6.298, 16.285], [3.596, 7.649, 17.048], [2.45, 8.949, 11.766], [5.368, 9.921, 7.708], [8.401, 2.485, 14.462], [8.917, 0.671, 10.562], [1.13, 4.813, 10.742], [0.792, 3.009, 8.529], [7.914, 2.068, 6.255], [8.447, 5.785, 8.388], [2.76, 0.124, 5.514], [0.438, 2.083, 5.744], [7.951, 6.095, 9.945], [2.792, 8.955, 5.101], [6.291, 7.176, 12.74], [7.652, 7.642, 10.384], [0.113, 5.496, 11.731], [9.084, 5.547, 11.022], [10.189, 9.25, 11.591], [0.823, 3.657, 5.36], [3.46, 8.514, 10.535], [6.069, 0.936, 9.731], [7.415, 9.482, 12.028], [7.558, 2.822, 10.911], [6.047, 2.387, 10.479], [3.788, 9.513, 7.902], [1.086, 4.467, 7.81], [6.609, 2.054, 5.25], [2.963, 7.455, 5.932], [0.3, 4.746, 13.216], [4.731, 3.863, 5.624], [4.947, 2.529, 11.618], [5.124, 4.811, 9.371], [4.02, 1.155, 5.096], [1.36, 3.664, 13.806], [0.577, 6.991, 12.158], [5.299, 5.017, 14.11], [8.201, 5.135, 6.931], [9.337, 1.757, 5.502], [6.716, 5.608, 6.362], [9.12, 0.439, 13.271], [8.079, 3.522, 6.959], [2.84, 0.066, 7.134], [6.01, 0.874, 8.124], [6.391, 5.622, 9.978], [5.057, 2.26, 5.782], [9.622, 5.495, 6.161], [9.056, 2.291, 10.601], [9.596, 2.005, 13.485], [3.342, 8.028, 7.409], [1.396, 0.926, 5.054], [5.08, 5.308, 6.349], [0.964, 8.532, 12.272], [5.92, 6.456, 14.132], [7.493, 1.018, 7.445], [3.438, 9.726, 9.453], [9.832, 2.616, 12.0], [1.676, 6.366, 5.949], [5.551, 2.397, 19.086], [6.554, 8.181, 11.491], [9.827, 2.918, 9.327], [4.261, 6.503, 5.551], [2.847, 7.234, 9.894], [9.283, 4.752, 19.153], [0.707, 5.04, 6.298], [8.882, 10.154, 11.822], [0.707, 1.94, 7.326], [5.764, 3.358, 9.222], [5.08, 1.998, 7.395], [5.053, 8.492, 10.988], [9.079, 4.71, 21.407], [3.587, 10.402, 17.286], [1.878, 4.231, 15.324], [3.828, 2.123, 22.512], [7.328, 2.124, 22.514], [3.921, 4.944, 17.385], [5.577, 6.072, 22.887], [0.384, 1.225, 18.876], [2.066, 10.241, 19.308], [5.477, 7.598, 18.755], [9.042, 10.295, 19.3], [7.142, 1.292, 15.398], [0.324, 8.846, 21.131], [9.08, 3.267, 22.936], [3.827, 8.845, 21.128], [1.496, 5.71, 16.963], [9.435, 5.927, 16.762], [3.831, 6.124, 20.929], [6.951, 5.358, 17.218], [0.369, 10.484, 17.351], [7.322, 8.844, 21.129], [9.072, 9.958, 21.414], [7.325, 6.125, 20.929], [9.073, 0.824, 22.886], [5.735, 10.214, 15.636], [0.219, 6.372, 18.5], [5.575, 9.962, 21.417], [7.332, 3.595, 21.12], [2.076, 3.265, 22.93], [2.216, 3.764, 17.547], [3.898, 2.435, 16.998], [5.572, 3.802, 17.636], [9.022, 7.502, 19.052], [0.328, 6.126, 20.927], [5.58, 4.712, 21.405], [5.576, 0.827, 22.893], [0.324, 7.369, 22.517], [5.671, 10.362, 19.173], [3.826, 7.37, 22.517], [5.408, 2.058, 14.666], [9.072, 8.513, 22.941], [5.621, 5.045, 19.306], [7.113, 6.582, 18.92], [2.007, 7.534, 19.025], [9.168, 9.103, 17.68], [0.326, 2.122, 22.511], [2.075, 6.07, 22.883], [3.83, 3.594, 21.119], [2.076, 0.823, 22.884], [0.324, 0.875, 20.928], [0.303, 8.037, 17.215], [7.254, 1.104, 18.768], [7.322, 7.369, 22.518], [7.556, 7.807, 16.991], [3.926, 1.096, 18.858], [2.075, 9.957, 21.412], [4.081, 0.788, 15.492], [3.726, 6.426, 18.79], [2.923, 8.896, 15.321], [0.163, 3.22, 17.827], [2.063, 4.935, 19.238], [2.177, 2.227, 18.91], [3.833, 0.875, 20.93], [2.075, 8.512, 22.94], [2.034, 9.03, 17.621], [8.98, 2.356, 19.067], [7.323, 0.875, 20.93], [0.328, 3.595, 21.117], [5.573, 8.516, 22.946], [2.079, 4.709, 21.405], [9.076, 6.072, 22.885], [5.578, 3.269, 22.932], [7.944, 0.115, 17.007], [2.668, 0.364, 14.172], [3.872, 4.784, 10.326], [6.949, 2.406, 17.023], [2.313, 5.536, 9.435], [0.513, 2.323, 14.223], [5.575, 8.585, 16.813], [2.706, 3.366, 13.005], [4.961, 7.458, 15.123], [2.871, 3.266, 11.028], [9.581, 3.519, 18.631], [1.995, 5.599, 15.693], [2.201, 9.596, 14.335], [2.714, 6.492, 15.023], [4.721, 3.419, 13.309], [3.544, 7.532, 15.553], [7.446, 6.384, 14.804], [1.072, 9.051, 13.829]]}, "structure_after_r2SCAN": {"cell_angstrom": [10.5, 10.5, 28.0], "elements": "O O Si O O O O O O Si Si O Si Si Si O O O Si O O O Si O O O Si Si O O Si O O O Si O Si O O Si O O O O O Si O Si O Si Si O O Si Si Si O O O O O Si O O O O Si Si O O O O Hf O O Hf Hf O O Hf O O O Hf O O O O O O O O O Hf O O O Hf Hf O O Hf O Hf O O Hf O Hf O Hf O O O Hf O Hf Hf O O O O O Hf Hf O Hf Hf Hf Hf O O O O O O Hf O O O O Hf O O O O O O Mg O Mg O O Mg B B B O Mg B O O", "tags": "011110111000001011111011111000010110111000100010011000110110111011010101211221211111222112112222112221111222212121111222221121121111112211222222111111111111111111", "positions_angstrom": [[4.499, 5.243, 7.879], [1.89, 2.621, 9.576], [8.163, 6.578, 16.046], [3.73, 7.981, 16.818], [2.619, 8.862, 11.77], [5.368, 9.921, 7.708], [8.518, 2.656, 14.221], [8.984, 0.743, 10.478], [0.981, 5.343, 10.434], [0.792, 3.009, 8.529], [7.914, 2.068, 6.255], [8.447, 5.785, 8.388], [2.76, 0.124, 5.514], [0.438, 2.083, 5.744], [7.907, 6.202, 9.887], [2.792, 8.955, 5.101], [6.343, 7.248, 12.52], [7.627, 7.794, 10.183], [0.044, 5.752, 11.609], [8.964, 5.741, 11.07], [10.47, 9.466, 11.406], [0.823, 3.657, 5.36], [3.746, 8.607, 10.584], [6.114, 0.972, 9.725], [7.729, 9.48, 12.061], [7.638, 2.841, 10.966], [6.16, 2.428, 10.443], [3.788, 9.513, 7.902], [1.086, 4.467, 7.81], [6.609, 2.054, 5.25], [2.963, 7.455, 5.932], [0.352, 4.857, 12.994], [4.731, 3.863, 5.624], [5.042, 2.529, 11.581], [5.156, 4.83, 9.356], [4.02, 1.155, 5.096], [1.449, 3.87, 13.624], [0.462, 7.186, 12.281], [5.437, 5.19, 14.068], [8.201, 5.135, 6.931], [9.337, 1.757, 5.502], [6.716, 5.608, 6.362], [9.378, 0.551, 13.183], [8.079, 3.522, 6.959], [2.84, 0.066, 7.134], [6.01, 0.874, 8.124], [6.36, 5.712, 9.988], [5.057, 2.26, 5.782], [9.622, 5.495, 6.161], [9.125, 2.359, 10.527], [9.775, 2.135, 13.348], [3.342, 8.028, 7.409], [1.396, 0.926, 5.054], [5.08, 5.308, 6.349], [1.083, 8.649, 12.231], [6.058, 6.63, 13.964], [7.493, 1.018, 7.445], [3.418, 9.726, 9.454], [10.015, 2.687, 11.853], [1.676, 6.366, 5.949], [5.681, 2.748, 18.855], [6.712, 8.373, 11.408], [9.782, 3.016, 9.232], [4.261, 6.503, 5.551], [3.606, 7.168, 10.007], [9.413, 5.104, 18.943], [0.707, 5.04, 6.298], [9.117, 10.257, 11.743], [0.707, 1.94, 7.326], [5.918, 3.422, 9.196], [5.08, 1.998, 7.395], [5.264, 9.006, 11.096], [9.22, 5.079, 21.173], [3.665, 10.753, 17.048], [1.968, 4.561, 15.106], [3.968, 2.492, 22.279], [7.468, 2.493, 22.281], [4.061, 5.268, 17.168], [5.717, 6.442, 22.654], [0.509, 1.582, 18.64], [2.192, 10.592, 19.086], [5.652, 7.918, 18.493], [9.187, 10.642, 19.072], [7.219, 1.568, 15.185], [0.464, 9.216, 20.897], [9.221, 3.637, 22.703], [3.968, 9.215, 20.894], [1.666, 6.061, 16.743], [9.608, 6.231, 16.56], [3.972, 6.493, 20.695], [7.128, 5.647, 16.987], [0.504, 10.831, 17.13], [7.462, 9.214, 20.896], [9.212, 10.328, 21.18], [7.466, 6.495, 20.695], [9.213, 1.193, 22.653], [5.839, 10.485, 15.426], [0.371, 6.708, 18.259], [5.716, 10.332, 21.183], [7.472, 3.965, 20.887], [2.217, 3.635, 22.697], [2.36, 4.093, 17.306], [4.026, 2.761, 16.779], [5.712, 4.123, 17.375], [9.172, 7.857, 18.828], [0.468, 6.496, 20.694], [5.72, 5.081, 21.172], [5.717, 1.196, 22.66], [0.465, 7.738, 22.283], [5.788, 10.714, 18.958], [3.966, 7.739, 22.283], [5.495, 2.337, 14.489], [9.212, 8.883, 22.708], [5.777, 5.382, 19.068], [7.278, 6.893, 18.67], [2.164, 7.885, 18.816], [9.311, 9.438, 17.451], [0.466, 2.492, 22.277], [2.216, 6.44, 22.65], [3.97, 3.964, 20.885], [2.216, 1.193, 22.65], [0.464, 1.244, 20.694], [0.452, 8.374, 16.99], [7.379, 1.44, 18.529], [7.463, 7.739, 22.284], [7.73, 8.087, 16.737], [4.057, 1.452, 18.609], [2.216, 10.327, 21.178], [4.174, 1.032, 15.224], [3.871, 6.758, 18.542], [3.203, 9.211, 15.012], [0.3, 3.586, 17.623], [2.208, 5.29, 19.007], [2.307, 2.576, 18.688], [3.974, 1.244, 20.696], [2.216, 8.882, 22.706], [2.168, 9.362, 17.421], [9.093, 2.708, 18.822], [7.464, 1.245, 20.697], [0.468, 3.965, 20.883], [5.713, 8.886, 22.712], [2.22, 5.079, 21.172], [9.216, 6.442, 22.652], [5.719, 3.639, 22.698], [8.031, 0.396, 16.804], [2.754, 0.645, 13.893], [3.893, 4.616, 10.29], [7.081, 2.708, 16.802], [2.519, 5.721, 9.463], [0.638, 2.538, 14.147], [5.761, 8.842, 16.548], [2.799, 3.524, 12.855], [5.148, 7.68, 14.942], [3.116, 2.974, 10.934], [9.703, 3.872, 18.407], [2.126, 5.929, 15.456], [2.349, 9.861, 14.098], [2.859, 6.811, 14.786], [4.796, 3.691, 13.121], [3.714, 7.833, 15.312], [7.611, 6.617, 14.572], [1.179, 9.281, 13.748]]}, "run_times": ["melt and quench of 2 cells with the learned potential PET-MAD, 64 runs (162 atoms): 2,674 to 4,575 s each on 4 vCPUs (AMD EPYC, Intel Xeon).", "r²SCAN relaxation, 128 runs (162 atoms): 99 to 1,332 s each on 16 vCPUs (AMD EPYC, Intel Xeon).", "HSE06 single point, 4 runs (162 atoms): 365 to 832 s each on 16 vCPUs (AMD EPYC, Intel Xeon)."]}